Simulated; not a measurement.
{"formula": "Rb2K2HgAs2", "space_group": "R-3m", "property": "refractive index and optical absorption", "method": {"name": "r²SCAN+rVV10 by independent particles, moved to HSE06's gap, without excitons, local fields, phonons or spin–orbit coupling", "program": "dft", "known_error": "In our tests on 54 crystals with direct gaps over 1.2 eV, it missed the refractive index measured below the gap by 3% on average, while Abbe numbers were about a quarter too high, and absorption near the edge was often only half the measured."}, "notes": ["If p, d or f levels of Hg form a band edge, spin–orbit coupling mixes them, which can brighten a weak or forbidden transition, though not one that parity forbids, and can shrink the spread between polarisations.", "The onsets share the error of HSE06's gap. In our tests on 150 semiconductors to which it gave 1 to 4 eV, HSE06 missed the measured gap by 0.3 eV on average, and was up to about 1 eV too narrow in ionic ones.", "The remaining notes are on the crystal's structure and ground state.", "Without spin–orbit coupling, a narrow gap in r²SCAN+rVV10 of a compound of Sb, Te, Hg or Tl can be too wide as well as too narrow."], "caution": "Some of these results are doubtful; see the notes after them.", "values": {"refractive_index_at_long_wavelengths": 2.35, "electronic_permittivity": 5.52, "refractive_index_at_589_nm": 2.96, "refractive_index_at_589_nm_by_polarisation": {"across c": 2.51, "along c": 3.7}, "birefringence_at_long_wavelengths": 0.686, "birefringence_at_589_nm": 1.196, "abbe_number": null, "onset_of_direct_absorption_at_1_per_μm_eV": 2.1, "onset_above_band_gap_eV": 0.77, "onset_of_direct_absorption_at_10_per_μm_eV": 2.51, "direct_absorption_at_589_nm_per_μm": 1.0, "efficiency_of_an_ideal_solar_cell_0.5_μm_thick_by_direct_absorption_percent": 15.6}, "structure": {"cell": {"a": 5.876, "c": 27.571}, "sites": [["Rb", "6c", 0, 0, 0.3862], ["K", "6c", 0, 0, 0.2077], ["Hg", "3a", 0, 0, 0], ["As", "6c", 0, 0, 0.0902]], "relaxed_in": "r²SCAN+rVV10", "starting_structure": "a calculated one from the Open Quantum Materials Database"}, "ground_state": {"method": "r²SCAN+rVV10", "program": "dft", "energy_above_hull_meV_per_atom": 4, "magnetic_order": "none"}, "notes_on_the_results": {"notes": ["Every transition is moved up by 0.36 eV, which makes the least direct gap 1.48 eV, as in HSE06. The band gap in HSE06 is 1.33 eV, and without phonons nothing is absorbed between the two.", "The transition across r²SCAN+rVV10's least direct gap, at Γ, is forbidden or nearly so: its Kane energy 2|p|²/m is under 0.01 eV. The first transition at that point whose mean Kane energy is 1 eV or more lies 0.65 eV higher.", "Direct absorption that is under 1 per μm, but can still matter in a thick piece, begins at the least direct gap of 1.48 eV.", "Some polarisation reaches 1 per μm at 2.04 eV, and at 2.19 eV all of them do, a spread of 0.15 eV. By axis, it is first reached at 2.04 eV across c and 2.19 eV along c.", "Up to 8 eV, the mean ε₂, smoothed by 0.1 eV, has peaks of 9.4 at 2.7 eV, 6.3 at 4.5 eV and 4.2 at 6.3 eV.", "Light of 589 nm lies above the direct gap, so the index there is the real part of a complex one, which we haven't tested and which can change fast with the wavelength. The mean index rises by 1.5996 from 656 to 486 nm, for an Abbe number of 1.2, which doesn't count, since the crystal absorbs at or near those wavelengths.", "Sunlight (AM1.5G) offers 35.2 mA/cm² above the band gap of 1.33 eV, of which a film 500 nm thick on a mirror, with no reflection at its front, absorbs 16.7 by direct transitions. With only the radiative loss of a perfect absorber with that gap, a film's efficiency would be 15.6%.", "Spin–orbit coupling, which is left out, narrows the least direct gap by 0.07 eV, and may move the onsets by as much."]}, "run_times": {"this_property": ["HSE06 single point with band energies (7 atoms, 64 k-points, bands at 2 k-points): 33 s on 16 vCPUs (Intel Xeon).", "r²SCAN+rVV10 single point with independent-particle optics (7 atoms, 108 k-points, 90 bands, k·p interpolation between the k-points): 42 s on 4 vCPUs (Intel Xeon).", "r²SCAN+rVV10 single point with independent-particle optics (7 atoms, 108 k-points, 1 k-point for the optics, 13 empty bands): 23 s on 4 vCPUs (Intel Xeon).", "Together these used 13 vCPU-minutes."]}}